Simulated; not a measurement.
{"formula": "Hf2Cu2Zn15", "space_group": "R-3m", "property": "plasma frequency and Fermi velocity", "method": {"name": "r²SCAN", "program": "The DFT code and BoltzTraP2 26.3.1", "known_error": "In our tests on 28 metals, its plasma frequencies missed the measured ones by 13% in the median and were mostly too high, most of all in the magnets Fe and FeSn, at 1.7 and 2.6 times the measured."}, "notes": ["BoltzTraP2 interpolated the bands from 1794 irreducible k-points. The sums over the Fermi surface are at 300 K, without spin–orbit coupling. The plasma frequency is Drude's, unscreened. All electrons are taken to have one mean free path λ, which isn't calculated. Correlations that make electrons heavier are left out."], "structure": {"cell": {"a": 8.598, "c": 12.724}, "sites": [["Hf", "6c", 0, 0, 0.3327], ["Cu", "6c", 0, 0, 0.1024], ["Zn", "9d", 0.5, 0, 0.5], ["Zn", "18f", 0.2961, 0, 0], ["Zn", "18h", 0.1622, 0.8378, 0.4832]], "relaxed_in": "r²SCAN", "starting_structure": "a calculated one from the Alexandria database"}, "values": {"plasma_frequency_eV": 4.23, "rms_fermi_velocity_1e5_m_per_s": 6.28, "resistivity_times_mean_free_path_1e-16_ohm_m2": 18.1, "lowest_plasma_frequency_eV": 4.14, "highest_plasma_frequency_eV": 4.42, "resistivity_times_mean_free_path_along_best_axis_1e-16_ohm_m2": 17.1, "resistivity_times_mean_free_path_along_worst_axis_1e-16_ohm_m2": 18.7}, "ground_state": {"method": "r²SCAN", "program": "dft", "energy_above_hull_meV_per_atom": 33, "magnetic_order": "none"}, "notes_on_the_results": {"notes": ["The plasma frequency is 4.14 eV in the ab plane and 4.42 along c, with a root mean square of 4.23. On their own k-mesh, these sums have 0.25 states per eV and atom at the Fermi level.", "The resistivity times λ is 18.7 × 10⁻¹⁶ Ω m² in the ab plane and 17.1 along c, with a harmonic mean of 18.1."]}, "run_times": {"this_property": ["r²SCAN single point with band energies, 10 runs (19 atoms, 175 k-points): from 12 s (bands at 44 k-points) to 2.8 min (bands at 897 k-points) on 16 vCPUs (Intel Xeon), summing to 13 min.", "BoltzTraP2, band interpolation and Boltzmann transport, 5 runs (19 atoms): from 4 s (6 bands, 663 irreducible k-points) to 13 s (6 bands, 1,794 irreducible k-points) on 4 vCPUs (AMD EPYC), summing to 33 s.", "Together these used 3.4 vCPU-hours."]}}